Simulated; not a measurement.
{"formula": "PbYAgF6", "space_group": "P-31c", "property": "spin–orbit splittings at the band edges", "method": {"name": "r²SCAN with spin–orbit coupling", "program": "dft", "known_error": "In our tests on 11 semiconductors with no atom heavier than tellurium, r²SCAN's split-off energies were typically 5% under the measured ones (in Carrier and Wei, arXiv:cond-mat/0403409), while its gaps are usually too narrow, and its spin splittings have had only one test against measurement (Sakano et al., arXiv:1205.3005)."}, "notes": ["The bands, and so the gap, were made self-consistent with spin–orbit coupling, with no atom moved.", "The crystal has an inversion, which with time reversal keeps every level twofold, so no band's spins are split.", "Coordinates of k are in the reciprocal axes of the conventional cell.", "The remaining notes are on the crystal's structure and ground state.", "r²SCAN puts Cu's and Ag's filled d levels too high, so such a compound's gap is typically 1 to 2 eV too narrow, and can close.", "With spin–orbit coupling a gap in r²SCAN is usually too narrow, so it needn't be nearer the real one than the gap without."], "values": {"r²SCAN_gap_without_the_coupling_eV": 3.76, "r²SCAN_gap_with_the_coupling_eV": 3.5, "valence_top_at": "near k = (0.67, −0.33, 0.33)", "conduction_bottom_at": "Γ", "valence_spin_splitting_meV": 0, "valence_spin_splitting_coefficient_α_eV_Å": 0, "conduction_spin_splitting_meV": 0, "conduction_spin_splitting_coefficient_α_eV_Å": 0}, "structure": {"cell": {"a": 6.024, "c": 10.226}, "sites": [["Ag", "2c", "1/3", "2/3", 0.25], ["Pb", "2b", 0, 0, 0], ["Y", "2d", "2/3", "1/3", 0.25], ["F", "12i", 0.0358, 0.3578, 0.6334]], "relaxed_in": "r²SCAN", "starting_structure": "a calculated one from the Alexandria database"}, "ground_state": {"method": "r²SCAN", "program": "dft", "energy_above_hull_meV_per_atom": 123, "magnetic_order": "none"}, "notes_on_the_results": {"notes": ["Without the coupling, neither edge is a threefold level that lies clear of the other bands, so no split-off energy is given."]}, "run_times": {"this_property": ["r²SCAN+SOC single point with band energies (18 atoms, 48 k-points, with a search for the band edges over many further k-points): 17 s on 16 vCPUs (Intel Xeon)."]}}